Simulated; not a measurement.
{"material": "Ti₂Ga on AlGaN₂(10-10)", "family": "contacts to nitride semiconductors", "design": {"semiconductor": "AlGaN2", "face": "(10-10)", "contact": "Ti2Ga"}, "name": "Ti₂Ga on AlGaN₂(10-10)", "semiconductor": "AlGaN2", "semiconductor_face": "(10-10)", "contact": "Ti2Ga", "contact_structure": "relaxed from COD 1522382", "contact_space_group": "P6_3/mmc", "spin": "none, so any magnetic order is left out", "terminating_element": null, "segregated_element": null, "method": "Periodic cells of alternating semiconductor and contact, each with two interfaces and its own orientation of the contact, which takes the strain. The learned potential PET-MAD chose each cell's endings and arrangement. Our DFT code then relaxed all but the semiconductor's middle in r²SCAN (PAW, 480 eV). A barrier joins r²SCAN's Fermi level to the bulk's HSE06 band edges through the electrostatic potential in that middle, with spin–orbit coupling in the valence edge. It is the named face's, and the interface energy is the mean of that face's and the opposite one's. The interface energy is against the bulk semiconductor and the strained contact, whose strain energy is the learned potential's, at the chemical potentials given, which are in the middle of any range that is left free, and against the pure element for any added atoms. That with no reservoir has each cell at the potentials that favour it least, of those that the two crystals allow with the difference between the two mixed elements held as given. A relaxation has settled once its forces are under 0.12 eV/Å and the next step promises under 0.03 eV, or once they are under 0.35 eV/Å and two steps have gained under 0.03 eV.", "check_against_measurements": {"summary": "This method failed its comparison with measurements on such contacts. Against published electron barriers of 13 contacts on GaN and AlN, it was 1.16 eV off (root mean square), though studies of n-type and p-type layers differ by more than that among themselves. Within one study, the difference between two contacts was 1.00 eV off, which is worse than the 0.42 eV of predicting none. AlGaN₂, BN, most compounds and interface energies are unchecked. That comparison came before the search was made to favour stoichiometric faces, and a rerun of most of its cases was still worse than predicting none. The calculated gaps of GaN and AlN are 3.15 and 5.61 eV, against a measured 3.43 (Liu et al., MRS Proceedings) and 6.02 (Physical Review B 82, 075208, 2010). So these values are this method's, and aren't known to be a real contact's.", "properties": {}}, "notes": ["this face is nonpolar, but the ordered crystal's two sides differ, so the barrier is one side's, and is rough, as the potential's slope in the semiconductor's middle is followed in a straight line to the face", "every interface is clean and at 0 K; the search lets the outer 3 to 4 Å of each crystal mix, which for a reactive metal can take up most or all of the contact, as that may be only 11 Å thick", "the search is short and can miss the lowest arrangement, and the barriers have no image lowering or band bending", "the k-mesh is shifted to leave out the zone's centre, so states at a band's very edge aren't sampled; a negative barrier means that the Fermi level lies in the band, and its size is rough", "VASP supplied the band edges' small steps from the k-mesh to the true extrema, and the spin–orbit shift", "the two mixed elements' chemical potentials differ as the energies of formation of AlN and GaN do, or as nearly as the contact allows", "in choosing the cells, any more or less N than a stoichiometric face has was priced at whichever end of the semiconductor's range of chemical potentials favours it least", "AlGaN₂ is an ordered crystal, which stands for the alloy with equal parts"], "caution": "Some of these results are doubtful; see the notes after them.", "electron_barrier_eV": 1.36, "hole_barrier_eV": 2.83, "hse06_band_gap_eV": 4.18, "interface_energy_J_per_m2": -0.08, "interface_energy_with_no_reservoir_J_per_m2": 0.24, "values_are": "means over the cells", "cells_without_a_result": 0, "barrier_standard_error_eV": 0.27, "barrier_standard_error_is": "from the 0.27 eV by which such a contact's cells usually scatter", "chemical_potentials_against_the_elements_eV": {"Al": -2.6, "Ga": -0.65, "N": -0.65, "Ti": -0.37}, "cells": [{"contact_face": "(10-10)", "contact_strains_percent": [4.8, -6.6], "area_angstrom2": 48.1, "formula": "Al27Ga39N57Ti24", "electron_barrier_eV": 1.36, "hole_barrier_eV": 2.83, "interface_energy_J_per_m2": -0.08, "rough_electron_barrier_at_the_opposite_face_eV": 1.39, "k_mesh": [6, 4, 1], "largest_force_eV_per_angstrom": 0.101, "relaxation_settled": true, "thickest_mixed_layer_angstrom": 0.4, "contact_atoms": 36, "contact_atoms_over_3.6_angstrom_from_the_semiconductors": 21, "structure_from_the_learned_potential": {"lattice_angstrom": [[0.0, 5.098, 0.0], [-9.436, 0.0, 0.0], [-1.591, 2.436, 37.585]], "species": ["Ga", "Ga", "Ti", "Ti", "Ga", "Ga", "Ti", "Ti", "Ti", "Ga", "Ga", "N", "N", "Ti", "N", "N", "N", "Al", "Al", "N", "Al", "Ga", "N", "Ga", "N", "N", "Ga", "N", "N", "Al", "Al", "N", "Al", "N", "N", "N", "Ga", "Ga", "Ga", "Al", "N", "Al", "N", "Al", "N", "Ga", "N", "Ga", "N", "Ga", "N", "Al", "N", "Al", "N", "Al", "N", "Ga", "N", "Ga", "N", "Ga", "N", "Al", "N", "Al", "N", "Al", "N", "Ga", "N", "Ga", "N", "Ga", "N", "Al", "N", "Al", "N", "Al", "N", "Ga", "N", "Ga", "N", "Ga", "N", "Al", "N", "Al", "N", "Al", "N", "Ga", "N", "Ga", "N", "Ga", "N", "Al", "Al", "Al", "N", "N", "N", "N", "Ga", "Ga", "N", "Ga", "N", "Al", "N", "Al", "Al", "N", "N", "N", "N", "N", "Ga", "Ti", "Ti", "Ti", "Ti", "Ga", "Ga", "Ti", "Ti", "Ga", "Ga", "Ti", "Ti", "Ti", "Ti", "Ti", "Ti", "Ga", "Ga", "Ga", "Ga", "Ti", "Ti", "Ti", "Ti", "Ti", "Ti"], "cartesian_positions_angstrom": [[-7.71, 0.299, -16.575], [-3.117, 0.723, -16.504], [-3.105, 3.276, -16.238], [-7.875, 2.743, -15.757], [-5.398, 3.218, -15.219], [-0.91, 3.297, -15.093], [-4.698, 0.58, -14.395], [-1.609, 0.727, -14.334], [-7.906, 0.09, -14.054], [-3.249, 2.805, -13.421], [-9.079, 2.506, -13.191], [-3.178, 0.701, -13.174], [-0.086, 0.504, -13.088], [-6.455, 2.536, -13.067], [-6.275, 0.61, -13.047], [-3.157, 3.247, -11.494], [-9.422, 3.172, -11.378], [-3.151, 5.138, -11.376], [-0.029, 5.06, -11.291], [-6.288, 3.23, -11.292], [-6.28, 5.116, -11.25], [-1.595, 2.533, -10.514], [-1.597, 0.572, -10.445], [-4.665, 2.552, -10.449], [-4.694, 0.594, -10.425], [-7.882, 0.564, -10.41], [-7.894, 2.523, -10.378], [-1.581, 3.2, -8.687], [-4.701, 3.211, -8.651], [-1.584, 5.098, -8.616], [-4.704, 5.105, -8.597], [-7.868, 3.202, -8.609], [-7.869, 5.094, -8.579], [-6.286, 0.578, -7.719], [-0.013, 0.576, -7.718], [-3.141, 0.581, -7.712], [-3.134, 2.543, -7.717], [-6.278, 2.542, -7.713], [-0.022, 2.539, -7.715], [-6.288, 0.008, -5.888], [-6.288, 3.212, -5.912], [-3.143, 0.008, -5.887], [-3.144, 3.212, -5.915], [-9.439, 0.007, -5.888], [-9.441, 3.211, -5.914], [-7.864, 2.55, -4.994], [-7.864, 0.584, -4.994], [-4.718, 2.55, -4.994], [-4.718, 0.584, -4.994], [-1.573, 2.55, -4.994], [-1.573, 0.584, -4.994], [-4.718, 0.012, -3.178], [-4.718, 3.217, -3.178], [-1.573, 0.012, -3.178], [-1.573, 3.217, -3.178], [-7.864, 0.012, -3.178], [-7.864, 3.217, -3.178], [-6.291, 2.55, -2.27], [-6.291, 0.584, -2.27], [-3.145, 2.55, -2.27], [-3.145, 0.584, -2.27], [-9.436, 2.55, -2.27], [-9.436, 0.584, -2.27], [-3.145, 0.012, -0.454], [-3.145, 3.217, -0.454], [-9.436, 0.012, -0.454], [-9.436, 3.217, -0.454], [-6.291, 0.012, -0.454], [-6.291, 3.217, -0.454], [-4.718, 2.55, 0.454], [-4.718, 0.584, 0.454], [-1.573, 2.55, 0.454], [-1.573, 0.584, 0.454], [-7.864, 2.55, 0.454], [-7.864, 0.584, 0.454], [-1.573, 0.012, 2.27], [-1.573, 3.217, 2.27], [-7.864, 0.012, 2.27], [-7.864, 3.217, 2.27], [-4.718, 0.012, 2.27], [-4.718, 3.217, 2.27], [-3.145, 2.55, 3.178], [-3.145, 0.584, 3.178], [-9.436, 2.55, 3.178], [-9.436, 0.584, 3.178], [-6.291, 2.55, 3.178], [-6.291, 0.584, 3.178], [-9.436, 0.012, 4.994], [-9.436, 3.217, 4.994], [-6.291, 0.012, 4.994], [-6.291, 3.217, 4.994], [-3.145, 0.012, 4.994], [-3.145, 3.217, 4.994], [-1.576, 2.549, 5.879], [-1.578, 0.588, 5.9], [-7.86, 2.55, 5.879], [-7.859, 0.588, 5.901], [-4.718, 2.553, 5.9], [-4.719, 0.585, 5.929], [-1.588, 5.105, 7.686], [-7.846, 5.105, 7.687], [-4.717, 5.112, 7.736], [-1.579, 3.215, 7.718], [-7.858, 3.215, 7.719], [-4.717, 3.215, 7.752], [-0.0, 0.579, 8.552], [-0.001, 2.534, 8.561], [-6.297, 2.551, 8.623], [-3.135, 0.586, 8.658], [-3.137, 2.551, 8.626], [-6.3, 0.587, 8.66], [-0.003, 5.136, 10.323], [-0.006, 3.216, 10.43], [-3.102, 5.144, 10.473], [-6.329, 5.148, 10.477], [-6.323, 3.242, 10.489], [-3.108, 3.238, 10.49], [-7.965, 0.666, 11.304], [-1.474, 0.668, 11.304], [-4.715, 0.616, 11.34], [-4.717, 2.619, 11.399], [-7.899, 2.578, 11.467], [-1.542, 2.57, 11.492], [-9.39, 0.467, 13.167], [-4.68, 0.609, 13.337], [-9.394, 3.002, 13.611], [-4.645, 3.141, 13.778], [-7.072, 3.08, 14.698], [-2.252, 3.088, 14.742], [-2.296, 0.544, 14.826], [-7.033, 0.536, 14.804], [-9.381, 4.37, 15.986], [-4.659, 4.386, 16.078], [-9.377, 1.807, 16.084], [-4.66, 1.813, 16.086], [-7.075, 0.539, 17.428], [-2.248, 0.553, 17.461], [-7.009, 3.091, 17.354], [-2.301, 3.102, 17.394], [-9.383, 0.638, 18.932], [-4.655, 0.546, 18.674], [-9.374, 3.222, 18.556], [-4.654, 3.095, 18.604], [-2.332, 4.378, 20.055], [-7.017, 4.339, 19.986], [-2.336, 1.821, 20.113], [-6.958, 1.798, 19.983]]}, "structure_relaxed_in_r2scan": {"lattice_angstrom": [[0.0, 5.098, 0.0], [-9.436, 0.0, 0.0], [-1.593, 2.387, 37.529]], "species": ["Ga", "Ga", "Ti", "Ti", "Ga", "Ga", "Ti", "Ti", "Ti", "Ga", "Ga", "N", "N", "Ti", "N", "N", "N", "Al", "Al", "N", "Al", "Ga", "N", "Ga", "N", "N", "Ga", "N", "N", "Al", "Al", "N", "Al", "N", "N", "N", "Ga", "Ga", "Ga", "Al", "N", "Al", "N", "Al", "N", "Ga", "N", "Ga", "N", "Ga", "N", "Al", "N", "Al", "N", "Al", "N", "Ga", "N", "Ga", "N", "Ga", "N", "Al", "N", "Al", "N", "Al", "N", "Ga", "N", "Ga", "N", "Ga", "N", "Al", "N", "Al", "N", "Al", "N", "Ga", "N", "Ga", "N", "Ga", "N", "Al", "N", "Al", "N", "Al", "N", "Ga", "N", "Ga", "N", "Ga", "N", "Al", "Al", "Al", "N", "N", "N", "N", "Ga", "Ga", "N", "Ga", "N", "Al", "N", "Al", "Al", "N", "N", "N", "N", "N", "Ga", "Ti", "Ti", "Ti", "Ti", "Ga", "Ga", "Ti", "Ti", "Ga", "Ga", "Ti", "Ti", "Ti", "Ti", "Ti", "Ti", "Ga", "Ga", "Ga", "Ga", "Ti", "Ti", "Ti", "Ti", "Ti", "Ti"], "cartesian_positions_angstrom": [[-7.725, 0.274, -16.59], [-3.101, 0.785, -16.476], [-3.079, 3.355, -16.219], [-7.846, 2.742, -15.741], [-5.371, 3.181, -15.22], [-0.866, 3.341, -15.1], [-4.675, 0.568, -14.376], [-1.612, 0.778, -14.308], [-7.898, 0.088, -14.051], [-3.291, 2.861, -13.444], [-9.052, 2.522, -13.203], [-3.168, 0.77, -13.138], [-0.084, 0.532, -13.083], [-6.448, 2.502, -13.069], [-6.262, 0.592, -13.045], [-3.158, 3.276, -11.48], [-9.423, 3.184, -11.357], [-3.151, 5.164, -11.378], [-0.024, 5.068, -11.308], [-6.292, 3.22, -11.261], [-6.282, 5.098, -11.263], [-1.598, 2.551, -10.536], [-1.593, 0.593, -10.433], [-4.666, 2.562, -10.464], [-4.7, 0.606, -10.412], [-7.879, 0.569, -10.4], [-7.893, 2.526, -10.391], [-1.582, 3.209, -8.675], [-4.702, 3.216, -8.635], [-1.585, 5.108, -8.631], [-4.706, 5.112, -8.612], [-7.869, 3.206, -8.592], [-7.87, 5.099, -8.595], [-6.287, 0.582, -7.709], [-0.013, 0.581, -7.709], [-3.142, 0.588, -7.704], [-3.134, 2.55, -7.726], [-6.278, 2.546, -7.721], [-0.024, 2.544, -7.726], [-6.289, 0.008, -5.898], [-6.288, 3.211, -5.901], [-3.144, 0.009, -5.899], [-3.143, 3.212, -5.904], [-9.44, 0.008, -5.9], [-9.441, 3.21, -5.904], [-7.864, 2.55, -4.994], [-7.864, 0.584, -4.994], [-4.718, 2.55, -4.994], [-4.718, 0.584, -4.994], [-1.573, 2.55, -4.994], [-1.573, 0.584, -4.994], [-4.718, 0.012, -3.178], [-4.718, 3.217, -3.178], [-1.573, 0.012, -3.178], [-1.573, 3.217, -3.178], [-7.864, 0.012, -3.178], [-7.864, 3.217, -3.178], [-6.291, 2.55, -2.27], [-6.291, 0.584, -2.27], [-3.145, 2.55, -2.27], [-3.145, 0.584, -2.27], [-9.436, 2.55, -2.27], [-9.436, 0.584, -2.27], [-3.145, 0.012, -0.454], [-3.145, 3.217, -0.454], [-9.436, 0.012, -0.454], [-9.436, 3.217, -0.454], [-6.291, 0.012, -0.454], [-6.291, 3.217, -0.454], [-4.718, 2.55, 0.454], [-4.718, 0.584, 0.454], [-1.573, 2.55, 0.454], [-1.573, 0.584, 0.454], [-7.864, 2.55, 0.454], [-7.864, 0.584, 0.454], [-1.573, 0.012, 2.27], [-1.573, 3.217, 2.27], [-7.864, 0.012, 2.27], [-7.864, 3.217, 2.27], [-4.718, 0.012, 2.27], [-4.718, 3.217, 2.27], [-3.145, 2.55, 3.178], [-3.145, 0.584, 3.178], [-9.436, 2.55, 3.178], [-9.436, 0.584, 3.178], [-6.291, 2.55, 3.178], [-6.291, 0.584, 3.178], [-9.436, 0.012, 4.994], [-9.436, 3.217, 4.994], [-6.291, 0.012, 4.994], [-6.291, 3.217, 4.994], [-3.145, 0.012, 4.994], [-3.145, 3.217, 4.994], [-1.576, 2.55, 5.896], [-1.578, 0.59, 5.886], [-7.86, 2.55, 5.897], [-7.858, 0.59, 5.887], [-4.718, 2.553, 5.919], [-4.718, 0.586, 5.915], [-1.591, 5.11, 7.696], [-7.846, 5.111, 7.698], [-4.719, 5.116, 7.748], [-1.581, 3.217, 7.708], [-7.856, 3.218, 7.709], [-4.718, 3.216, 7.743], [-0.001, 0.588, 8.537], [-0.002, 2.539, 8.587], [-6.3, 2.556, 8.651], [-3.138, 0.594, 8.64], [-3.136, 2.556, 8.653], [-6.299, 0.595, 8.644], [-0.004, 5.14, 10.329], [-0.007, 3.227, 10.402], [-3.108, 5.153, 10.49], [-6.327, 5.156, 10.497], [-6.318, 3.254, 10.47], [-3.114, 3.252, 10.472], [-7.964, 0.698, 11.269], [-1.479, 0.705, 11.262], [-4.715, 0.632, 11.328], [-4.72, 2.641, 11.415], [-7.902, 2.591, 11.479], [-1.542, 2.581, 11.503], [-9.368, 0.456, 13.172], [-4.677, 0.612, 13.33], [-9.394, 3.003, 13.598], [-4.648, 3.154, 13.748], [-7.062, 3.088, 14.665], [-2.262, 3.088, 14.706], [-2.3, 0.542, 14.79], [-7.024, 0.542, 14.775], [-9.376, 4.37, 15.947], [-4.657, 4.378, 16.057], [-9.379, 1.82, 16.053], [-4.659, 1.823, 16.055], [-7.07, 0.54, 17.414], [-2.25, 0.55, 17.434], [-7.015, 3.093, 17.313], [-2.308, 3.1, 17.351], [-9.379, 0.659, 18.887], [-4.654, 0.544, 18.629], [-9.38, 3.24, 18.508], [-4.663, 3.09, 18.571], [-2.328, 4.385, 19.994], [-6.993, 4.346, 19.94], [-2.321, 1.806, 20.039], [-6.95, 1.776, 19.95]]}}], "notes_on_the_results": {"notes": ["a negative interface energy may mean that the two crystals gain by reacting, or may come from where a free chemical potential was put in its range. The barrier is that of the arrangements found, and another search could give a different one", "the search could add or remove atoms at the chemical potentials given, as if from a reservoir, and the interface energy includes what that gained; had the two crystals been their only source, with pure elements left over or the alloy's proportions shifted, the same cells would give 0.24 J/m², or less if those elements reacted in turn"]}, "run_times": ["structure search with the learned potential PET-MAD, 2 runs (147 to 215 atoms): 859 to 961 s each on 16 vCPUs (AMD EPYC).", "r²SCAN relaxation in our DFT code (147 atoms): 272 s on 16 vCPUs (AMD EPYC).", "r²SCAN single point in our DFT code (147 atoms): 965 s on 16 vCPUs (AMD EPYC)."]}